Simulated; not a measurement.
{"formula": "Mg5Pd", "space_group": "Pmma", "property": "electric field gradients and quadrupole couplings", "method": {"name": "r²SCAN", "program": "our DFT code", "known_error": "In our tests on 74 crystals, 83 quadrupole couplings of various elements lay typically 10% from the measured ones, and within 25% four times in five, though small ones can be far off."}, "notes": ["The gradients are for atoms at rest. Vzz is the tensor's principal value of largest size. A coupling is the size of eQVzz/h, for the isotope's tabulated quadrupole moment Q (Stone, IAEA, INDC(NDS)-0833, 2021). A site's number counts its element's sites in the structure's order.", "The gradient at Pd is what is left of large parts that cancel. In our repeats of gradients over 0.3 × 10²¹ V/m² that passed our other checks, our DFT code's and VASP's sizes differed by over a quarter at 3 of 36 sites of Pd and 12 of 55 of Pt."], "caution": "Some of these results are doubtful; see the notes after them.", "values": {"sites": {"Mg1": {"Vzz_1e21_V_per_m2": -1.73, "asymmetry": 0.15, "Vzz_axis": "towards a neighbouring Pd", "isotope": "25Mg", "quadrupole_coupling_size_MHz": 8.32, "highest_NQR_line_MHz": 2.49}, "Mg2": {"Vzz_1e21_V_per_m2": 0.44, "asymmetry": 0.96, "Vzz_axis": "along a", "isotope": "25Mg", "quadrupole_coupling_size_MHz": 2.11, "highest_NQR_line_MHz": 0.563}, "Mg3": {"Vzz_1e21_V_per_m2": 0.57, "asymmetry": 0.21, "Vzz_axis": "along a", "isotope": "25Mg", "quadrupole_coupling_size_MHz": 2.74, "highest_NQR_line_MHz": 0.816}, "Mg4": {"Vzz_1e21_V_per_m2": 0.69, "asymmetry": 0.76, "Vzz_axis": "at 84° to its shortest bond (to Pd)", "isotope": "25Mg", "quadrupole_coupling_size_MHz": 3.3, "highest_NQR_line_MHz": 0.909}, "Pd": {"Vzz_1e21_V_per_m2": -1.06, "asymmetry": 0.95, "isotope": "105Pd", "quadrupole_coupling_size_MHz": 16.9, "highest_NQR_line_MHz": 4.52}}}, "structure": {"cell": {"a": 9.472, "b": 3.219, "c": 8.035}, "sites": [["Mg", "2a", 0, 0, 0], ["Mg", "2e", 0.25, 0, 0.4433], ["Mg", "2f", 0.25, 0.5, 0.1047], ["Mg", "4j", 0.0498, 0.5, 0.6823], ["Pd", "2e", 0.25, 0, 0.8234]], "relaxed_in": "r²SCAN", "starting_structure": "a calculated one from the Alexandria database"}, "ground_state": {"method": "r²SCAN", "program": "our DFT code", "energy_above_hull_meV_per_atom": 52, "magnetic_order": "none"}, "notes_on_the_results": {"notes": ["At Pd, a coarser mesh of k-points may change the gradient by up to a quarter, or by 0.04 × 10²¹ V/m² where it is small.", "Where the asymmetry is near 1, Vzz's sign and axis say little.", "The remaining notes are on the crystal's structure and ground state.", "The crystal's relaxation moved far from the starting structure.", "Another structure of this formula, one from Alexandria in space group P4/mmm, lies 13 meV per atom below the crystal."]}, "run_times": {"this_property": ["Our DFT code, r²SCAN single point with electric field gradients, 2 runs (12 atoms): 9 s (390 k-points) and 18 s (750 k-points) on 16 vCPUs (Intel Xeon)."]}}